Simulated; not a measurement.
{"formula": "PtAgZn4", "space_group": "C2/m", "property": "Bader charges", "method": {"name": "r²SCAN, with Bader's analysis of the density", "program": "our DFT code", "known_error": "In our tests on over 100 crystals, our DFT code's and VASP's mean charges of an element differed by 0.01 e in the median, and by about 0.3 e at most, in perchlorates, where our DFT code's match a calculation with all the electrons."}, "notes": ["A Bader charge is not an oxidation state: in a salt it's usually smaller, and in an alloy it also counts how the atoms share the space.", "Our own script averages the atoms' charges, and gives any maximum of the density on a bond between two like atoms of a non-metal or metalloid to those atoms.", "Electrons between the atoms, as in an electride, count as an atom's unless the density has a maximum there.", "The values leave out spin–orbit coupling."], "structure": {"cell": {"a": 9.168, "b": 2.865, "c": 7.237, "beta": 113.24}, "sites": [["Pt", "2a", 0, 0, 0], ["Ag", "2c", 0, 0, 0.5], ["Zn", "4i", 0.329, 0, 0.6732], ["Zn", "4i", 0.3348, 0, 0.1584]], "relaxed_in": "r²SCAN", "starting_structure": "a calculated one from the Alexandria database"}, "values": {"mean_charges_e": {"Pt": -0.93, "Ag": -0.34, "Zn": 0.32}, "mean_basin_volumes_Å3": {"Pt": 19.6, "Ag": 17.6, "Zn": 12.5}}, "ground_state": {"method": "r²SCAN", "program": "our DFT code", "energy_above_hull_meV_per_atom": 75, "magnetic_order": "none"}, "run_times": {"this_property": ["Our DFT code, r²SCAN single point with Bader charges (6 atoms, 972 k-points): 21 s on 4 vCPUs (AMD EPYC)."]}}